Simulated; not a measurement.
{"formula": "Tl2Pt(CN)4", "space_group": "P2_1/c", "property": "band gap", "method": {"name": "HSE06, without phonons or spin–orbit coupling, but for the values that name the coupling", "program": "dft", "known_error": "In our tests on nine compounds of Pd, Pt or Ir without moments, none an oxide, fluoride or chloride, HSE06 missed the measured gap by 0.3 eV on average, either way."}, "notes": ["HSE06's band edges were sought on its k-mesh, at points where the ground state's bands lie at or near their edges, and where its own levels pointed to a narrower gap. So a place that symmetry doesn't fix is usually taken from those bands, and is only rough.", "The change that spin–orbit coupling makes to the gap is from HSE06 made self-consistent with it.", "Coordinates of k are in the reciprocal axes of the conventional cell."], "structure": {"cell": {"a": 6.394, "b": 7.329, "c": 9.937, "beta": 112.23}, "sites": [["Tl", "4e", 0.3088, 0.1482, 0.5801], ["Pt", "2a", 0, 0, 0], ["C", "4e", 0.005, 0.4997, 0.7009], ["C", "4e", 0.2674, 0.663, 0.5636], ["N", "4e", 0.0084, 0.0005, 0.3187], ["N", "4e", 0.4238, 0.7405, 0.1029]], "relaxed_in": "r²SCAN", "starting_structure": "a measured one from the Crystallography Open Database"}, "values": {"band_gap_eV": 3.37, "gap_type": "indirect", "valence_top_at": "near k = (0.17, 0, 0.39)", "conduction_bottom_at": "zone-boundary point k = (0, 0.5, 0.5)", "least_direct_gap_eV": 3.5, "least_direct_gap_at": "zone-boundary point k = (0, 0.5, 0.5)", "band_gap_with_spin_orbit_eV": 3.15, "least_direct_gap_with_spin_orbit_eV": 3.22}, "ground_state": {"method": "r²SCAN", "program": "dft", "energy_above_hull_meV_per_atom": 175, "band_gap_eV": 2.79, "band_gap_with_spin_orbit_eV": 2.57, "magnetic_order": "none"}, "run_times": {"this_property": ["HSE06 single point with band energies, 2 runs (22 atoms): 18 s (12 k-points, bands at 3 k-points) and 24 s (24 k-points, bands at 5 k-points) on 16 vCPUs (AMD EPYC).", "HSE06+SOC single point with band energies (22 atoms, 12 k-points, bands at 3 k-points): 55 s on 32 vCPUs (AMD EPYC).", "Together these used 41 vCPU-minutes."]}}